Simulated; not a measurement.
{"formula": "CuMnOSe", "space_group": "P4/nmm", "property": "orbital make-up of the electronic states", "method": {"name": "r²SCAN, with Löwdin's projections of the states", "program": "our DFT code", "known_error": "In our tests on 61 crystals, our DFT code and VASP agreed within 0.05 eV on a centre and 1 point on a share nine times in ten, but another choice of orbitals often changes a share by 10 to 60% of itself, and typically moves a centre by 0.1 eV, or by 0.3 for an early metal's d and 0.7 for a metal's p."}, "notes": ["Our DFT code projects the states on free atoms' orbitals, made orthogonal by Löwdin's method, and our own script averages over energy, so counts and shares are approximate.", "A shell's centre is the mean energy of the middle 80% of its filled states, over all its element's atoms, and its marks are the means around their 10% and 90% points. Its count includes its share of the bonds, so a formally empty shell has one too.", "What a shell has below the lowest energy that is counted, as in the 2s bands of N, O and F, is left out, so its count can be short.", "Energies are from the valence-band top, and states are counted down to −12 eV. A shell may have gaps between its marks, so its centre is a mean and needn't be a level. Weight in a distant band can pull a mark far out, and the centre too.", "The shares of the highest filled and the lowest empty state are means over any states that are degenerate with them. Those within 0.3 eV can differ, since a flatter band nearby can outweigh that state.", "The rest of the states lies in shells that aren't named, such as most elements' outer s, or in no orbital, as between the atoms. Most metals' empty p shells aren't projected on, so their neighbours' counts and shares take in part of that weight.", "These states are calculated without spin–orbit coupling, which would split Se 4p.", "The remaining notes are on the crystal's structure and ground state.", "r²SCAN can choose the wrong magnetic order, or give one to a crystal that really has none."], "caution": "The crystal's structure or ground state is in some doubt; see the notes after the results.", "structure": {"origin_choice": 2, "cell": {"a": 3.805, "c": 9.525}, "sites": [["Cu", "2c", 0.25, 0.25, 0.0268], ["Mn", "2c", 0.25, 0.25, 0.6172], ["O", "2a", 0.75, 0.25, 0], ["Se", "2c", 0.25, 0.25, 0.3435]], "relaxed_in": "r²SCAN", "starting_structure": "a calculated one from the Open Quantum Materials Database"}, "values": {"filled_shells": {"Cu 3d": {"electrons_per_atom": 9.2, "centre_eV": -3.06, "lower_mark_eV": -5.9, "upper_mark_eV": -1.5}, "Mn 3d": {"electrons_per_atom": 5.3, "centre_eV": -4.07, "lower_mark_eV": -5.2, "upper_mark_eV": -2.5}, "O 2p": {"electrons_per_atom": 5.2, "centre_eV": -4.55, "lower_mark_eV": -7.2, "upper_mark_eV": -1.3}, "Se 4p": {"electrons_per_atom": 5.1, "centre_eV": -3.73, "lower_mark_eV": -5.7, "upper_mark_eV": -1.5}}, "shares_within_0.3_eV_of_the_valence_band_top_percent": {"Se 4p": 67, "Mn 3d": 25, "O 2p": 3, "Cu 3d": 3, "the rest": 2}, "shares_within_0.3_eV_of_the_conduction_band_bottom_percent": {"Cu 3d": 66, "O 2p": 20, "Se 4p": 1, "Mn 3d": 1, "the rest": 12}, "shares_of_the_highest_filled_state_percent": {"Se 4p": 70, "Mn 3d": 25, "Cu 3d": 3, "O 2p": 1, "the rest": 1}, "shares_of_the_lowest_empty_state_percent": {"Cu 3d": 68, "O 2p": 16, "Se 4p": 1, "Mn 3d": 1, "the rest": 14}}, "ground_state": {"method": "r²SCAN", "program": "our DFT code", "energy_above_hull_meV_per_atom": 424, "magnetic_order": "antiferromagnetic"}, "notes_on_the_results": {"notes": ["The remaining notes are on the crystal's structure and ground state.", "In its magnetic order, a distortion strains the crystal by up to 0.3%, which is averaged out in the structure that is given.", "Without a U, the gap in r²SCAN of a compound with moments on an open d shell can be several times too narrow."]}, "run_times": {"this_property": ["Our DFT code, r²SCAN single point with density of states (16 atoms, 108 k-points, 726-point k-mesh for the density of states, spin-polarised): 45 s on 16 vCPUs (AMD EPYC)."]}}